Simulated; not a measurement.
{"material": "amorphous SiO₂/largely crystalline HfO₂ with an oxide layer of 75% Mo and 25% Dy", "family": "dipole layers between amorphous silica and largely crystalline hafnia", "design": {"dopant": "Mo", "codopant": "Dy", "share": 25}, "added_cations_1e14_per_cm2": {"Dy": 1.81, "Mo": 5.44}, "method": "Learned potentials made this structure. NEP89 quenched the two films, and PET-MAD relaxed them, and then, with every mass set to 25 u, melted the middle of the stack at 5000 K, held it at 3200 K for 4.5 ps, cooled it to 1400 K in 9 ps and then to 100 K, and relaxed it. r²SCAN in our DFT code at 500 eV (PAW, Γ point, dipole correction) then relaxed it for up to 12 steps, towards 0.12 eV/Å. Atoms tagged 0 stayed where the potentials put them, and those tagged 2 moved as one body. The undoped stacks' and crystalline oxides' values were calculated beforehand in our DFT code, with the same PAW files. A threshold shift is the vacuum step of a blank, which is the same stack with a layer of HfO₂, less this stack's. The learned potential is poor for open 4f shells, so it melted Y in place of Dy, and only the DFT relaxation tells the two apart. There Dy is trivalent, with its 4f electrons held in the core, so their levels are left out of the gap.", "check_against_measurements": "This method missed its check: for six elements, differences between mean shifts were 0.32 V off, where 0.25 was allowed and predicting no change gives 0.44. That supports a large change's direction, and not its size. The other quantities are unchecked. Measured with Dy alone, in other stacks: about −0.25 V from a 1 nm cap, of which an unknown share reached the interface (Van Elshocht et al., Journal of Vacuum Science and Technology B 27, 209, 2009). No measured shift was compared for Mo.", "limits": "There is no silicon channel, gate metal or fixed charge, and the layer was put at the interface by hand. The potentials have no explicit long-range electrostatics. PET-MAD's energies favour large dipoles more than r²SCAN's do, so it probably exaggerates differences between layers. The slab's free faces can set its gap. The melt's height is fixed by an assumed volume for each oxide, which the added thickness mostly repeats.", "note": "This is one small glass. Its step scatters from glass to glass by 0.6 to 1.2 V, depending on the layer, so only the mean of many is a prediction. A state's shares are as our DFT code divides it among the atoms, and another division would give other shares.", "caution": "Some of these results are doubtful; see the notes after them.", "zero_of_the_shifts": "The blank only adds HfO₂ to HfO₂, which should shift nothing, yet its vacuum step lies 0.26 ± 0.05 V from that of the stack with no layer, for an unknown cause. So the zero of these shifts is unsure by about that much, and those from the blank were mostly more negative than the measured ones. This layer's mean shift is negative from the blank and positive from the stack with no layer, so the calculation doesn't show which way it moves a threshold.", "threshold_shift_of_all_cells_V": {"mean": -0.153, "standard_error": 0.077, "cells": 123, "mean_from_the_stack_with_no_layer": 0.105}, "r2SCAN": {"vacuum_step_hafnia_less_silica_eV": -1.341, "slab_gap_eV": 2.583, "highest_filled_state_shares": {"O": 0.95, "Si": 0.0, "Hf": 0.05, "Mo": 0.0, "Dy": 0.0}, "lowest_empty_state_shares": {"O": 0.36, "Si": 0.0, "Hf": 0.02, "Mo": 0.61, "Dy": 0.0}, "threshold_shift_V": 0.545, "largest_force_left_eV_per_angstrom": 0.099, "dopants": {"Dy": {"effective_coordination_number": 3.92, "oxygen_bond_angstrom": 2.165, "share_of_its_oxygens_on_Si": 0.5, "share_of_its_oxygens_on_Hf": 0.12}, "Mo": {"effective_coordination_number": 4.04, "oxygen_bond_angstrom": 1.8, "share_of_its_oxygens_on_Si": 0.04, "share_of_its_oxygens_on_Hf": 0.48}}, "Si_O_Si_bridges": 45, "oxygens_on_one_Si": 6, "O_O_bonds": 0}, "structure_from_the_learned_potentials": {"cell_angstrom": [10.5, 10.5, 30.0], "elements": "O Si O O Si O O O Si O O O Si Si O O Si O O Si Si Si O O O O O O O Si Si O O Si O Si Si O Si O O O O O O O Si O O Si O Si O Si O Si O O O Si O O O Si O O Si Si O O O O O O Hf O O Hf O Hf O Hf O O Hf O O O O O O Hf O O Hf Hf O O Hf O Hf O O O O O O Hf Hf Hf O Hf O Hf Hf O Hf O O O O Hf O O O Hf Hf O O Hf O O O Hf O O Hf O O O Hf O O O O O O Mo O O Mo O O Dy O O O O O O O O Dy Mo Mo Mo O Mo O O O O O", "tags": "11101001111001111000000001101101110011010000100011111010011010010000101122212222121121212211212111112211211111222112112211221221122212111222122111111111111111111111111111111", "positions_angstrom": [[8.28, 9.169, 12.513], [1.097, 0.842, 13.434], [5.998, 6.198, 8.934], [5.727, 4.44, 7.162], [7.072, 8.541, 11.611], [9.86, 3.636, 5.763], [4.069, 10.345, 7.501], [1.725, 10.306, 19.134], [0.7, 3.774, 13.58], [6.908, 3.887, 9.565], [6.527, 7.329, 12.528], [3.89, 1.062, 5.159], [5.192, 7.603, 5.947], [6.013, 0.862, 10.762], [0.874, 4.726, 9.619], [3.291, 5.643, 8.85], [1.711, 6.006, 9.072], [2.062, 2.992, 5.511], [9.553, 6.292, 5.921], [6.739, 4.906, 8.32], [4.602, 10.347, 5.956], [10.162, 10.208, 6.388], [0.714, 2.523, 7.699], [4.682, 3.587, 5.074], [3.867, 2.398, 7.417], [10.312, 7.695, 12.136], [10.021, 4.817, 13.796], [0.279, 1.008, 5.591], [8.802, 2.135, 8.87], [8.588, 8.703, 9.223], [3.622, 2.554, 5.798], [1.737, 7.273, 10.1], [6.241, 9.786, 11.028], [9.797, 9.197, 11.871], [6.201, 0.14, 6.124], [4.479, 6.776, 8.79], [2.965, 7.958, 10.983], [0.501, 2.043, 10.142], [4.22, 1.172, 8.443], [3.093, 1.16, 9.633], [7.399, 4.626, 5.186], [4.439, 8.884, 5.249], [8.222, 4.952, 7.634], [5.248, 6.187, 5.152], [5.65, 1.175, 9.193], [1.017, 6.368, 7.628], [5.783, 4.693, 5.57], [9.318, 7.638, 8.256], [3.256, 7.298, 12.394], [0.35, 3.605, 10.658], [2.777, 9.568, 11.126], [3.16, 0.633, 11.19], [2.254, 1.264, 12.36], [8.778, 4.847, 6.087], [9.575, 9.542, 10.249], [7.301, 9.563, 6.626], [8.658, 9.953, 5.847], [1.154, 3.87, 12.011], [4.627, 5.196, 14.522], [10.303, 7.266, 7.012], [7.308, 1.797, 11.056], [10.142, 0.188, 7.943], [4.367, 7.405, 7.317], [8.055, 2.885, 10.1], [7.586, 9.566, 8.229], [0.325, 8.695, 6.358], [10.347, 1.604, 8.71], [0.586, 2.57, 6.083], [9.205, 3.78, 10.893], [6.732, 8.081, 6.224], [7.737, 7.81, 10.301], [4.274, 7.823, 9.98], [8.706, 9.387, 22.911], [5.207, 6.664, 23.11], [1.707, 8.139, 24.496], [5.337, 2.371, 19.132], [3.448, 1.743, 24.92], [10.453, 0.302, 23.39], [5.2, 4.135, 22.914], [10.453, 5.551, 23.397], [6.972, 2.739, 21.289], [5.209, 8.138, 24.501], [7.695, 1.38, 17.559], [1.886, 2.302, 19.714], [6.954, 0.3, 23.397], [5.775, 7.786, 15.828], [6.952, 1.74, 24.925], [6.787, 5.259, 21.268], [10.457, 9.434, 24.863], [1.704, 6.664, 23.108], [4.976, 5.041, 19.527], [8.636, 9.352, 20.792], [1.703, 1.414, 23.104], [9.094, 10.342, 19.136], [8.701, 2.887, 24.501], [0.119, 6.517, 19.463], [3.468, 0.032, 21.169], [8.714, 5.877, 19.659], [3.39, 6.452, 19.641], [6.929, 10.396, 21.287], [1.701, 2.886, 24.497], [6.96, 9.434, 24.873], [5.751, 3.33, 16.395], [9.8, 6.913, 17.538], [3.456, 6.994, 24.92], [3.368, 4.362, 16.887], [3.134, 5.374, 21.298], [5.298, 9.18, 20.738], [0.164, 1.167, 19.51], [1.856, 10.343, 16.737], [10.453, 1.739, 24.921], [3.454, 5.551, 23.395], [8.706, 6.665, 23.109], [1.791, 9.104, 20.757], [1.701, 3.956, 20.822], [8.703, 1.417, 23.108], [5.055, 8.934, 17.192], [1.679, 5.176, 19.211], [3.459, 9.436, 24.871], [10.458, 6.992, 24.924], [0.04, 0.082, 21.266], [8.617, 4.173, 20.816], [5.212, 9.385, 22.915], [5.204, 1.413, 23.111], [7.822, 8.984, 17.195], [8.708, 8.138, 24.498], [6.954, 5.55, 23.398], [3.113, 1.186, 17.426], [4.054, 2.164, 14.668], [3.454, 0.3, 23.394], [6.944, 4.182, 24.875], [1.71, 9.385, 22.91], [4.957, 10.125, 19.031], [5.201, 2.888, 24.499], [10.326, 8.07, 20.72], [0.03, 5.234, 21.247], [6.677, 6.226, 19.424], [8.695, 4.137, 22.917], [6.958, 6.99, 24.925], [1.701, 4.135, 22.914], [3.605, 1.218, 19.337], [10.446, 4.182, 24.871], [3.45, 4.185, 24.872], [1.816, 7.682, 19.227], [8.809, 0.426, 15.311], [5.596, 0.159, 16.173], [3.889, 2.847, 21.048], [5.209, 0.69, 14.51], [0.121, 10.344, 12.621], [7.17, 6.171, 17.404], [9.144, 0.084, 16.914], [4.642, 9.694, 13.763], [5.062, 7.497, 18.827], [8.921, 6.367, 12.908], [6.647, 1.18, 13.792], [3.59, 7.979, 20.986], [8.562, 7.099, 14.96], [7.086, 8.014, 20.384], [8.446, 3.819, 16.597], [10.447, 9.342, 16.748], [2.062, 4.087, 14.481], [0.328, 2.217, 13.849], [4.806, 7.408, 13.87], [7.158, 3.092, 17.406], [3.715, 3.923, 15.29], [5.512, 3.475, 20.597], [1.684, 0.209, 14.804], [8.295, 7.312, 16.664], [0.032, 1.264, 17.427], [4.67, 1.139, 11.644], [3.184, 8.887, 16.704], [7.252, 3.977, 19.107], [10.015, 2.876, 20.319]]}, "structure_after_r2SCAN": {"cell_angstrom": [10.5, 10.5, 30.0], "elements": "O Si O O Si O O O Si O O O Si Si O O Si O O Si Si Si O O O O O O O Si Si O O Si O Si Si O Si O O O O O O O Si O O Si O Si O Si O Si O O O Si O O O Si O O Si Si O O O O O O Hf O O Hf O Hf O Hf O O Hf O O O O O O Hf O O Hf Hf O O Hf O Hf O O O O O O Hf Hf Hf O Hf O Hf Hf O Hf O O O O Hf O O O Hf Hf O O Hf O O O Hf O O Hf O O O Hf O O O O O O Mo O O Mo O O Dy O O O O O O O O Dy Mo Mo Mo O Mo O O O O O", "tags": "11101001111001111000000001101101110011010000100011111010011010010000101122212222121121212211212111112211211111222112112211221221122212111222122111111111111111111111111111111", "positions_angstrom": [[8.219, 8.99, 12.5], [0.947, 0.868, 13.341], [5.993, 6.193, 8.941], [5.727, 4.44, 7.162], [6.978, 8.508, 11.552], [9.86, 3.636, 5.763], [4.069, 10.345, 7.501], [1.248, 10.125, 18.956], [0.602, 3.801, 13.539], [6.904, 3.884, 9.561], [6.306, 7.33, 12.404], [3.89, 1.062, 5.159], [5.192, 7.603, 5.947], [5.976, 0.893, 10.776], [0.864, 4.727, 9.599], [3.291, 5.643, 8.866], [1.706, 6.0, 9.052], [2.062, 2.992, 5.511], [9.553, 6.292, 5.921], [6.739, 4.906, 8.32], [4.602, 10.347, 5.956], [10.162, 10.208, 6.388], [0.714, 2.523, 7.699], [4.682, 3.587, 5.074], [3.867, 2.398, 7.417], [10.312, 7.675, 12.117], [9.933, 4.862, 13.711], [0.279, 1.008, 5.591], [8.792, 2.11, 8.896], [8.553, 8.678, 9.208], [3.622, 2.554, 5.798], [1.683, 7.303, 10.023], [6.248, 9.823, 11.01], [9.734, 9.147, 11.849], [6.201, 0.14, 6.124], [4.479, 6.776, 8.79], [2.89, 7.976, 10.914], [0.498, 2.052, 10.141], [4.22, 1.172, 8.443], [3.069, 1.172, 9.606], [7.399, 4.626, 5.186], [4.439, 8.884, 5.249], [8.222, 4.952, 7.634], [5.248, 6.187, 5.152], [5.639, 1.2, 9.204], [1.017, 6.368, 7.628], [5.783, 4.693, 5.57], [9.318, 7.638, 8.256], [3.093, 7.289, 12.325], [0.345, 3.616, 10.644], [2.699, 9.579, 11.062], [3.096, 0.637, 11.155], [2.157, 1.249, 12.309], [8.778, 4.847, 6.087], [9.506, 9.517, 10.245], [7.301, 9.563, 6.626], [8.658, 9.953, 5.847], [1.142, 3.906, 11.996], [4.385, 5.242, 14.468], [10.303, 7.266, 7.012], [7.264, 1.835, 11.093], [10.142, 0.188, 7.943], [4.367, 7.405, 7.317], [8.041, 2.882, 10.11], [7.586, 9.566, 8.229], [0.325, 8.695, 6.358], [10.347, 1.604, 8.71], [0.586, 2.57, 6.083], [9.196, 3.791, 10.881], [6.732, 8.081, 6.224], [7.68, 7.775, 10.262], [4.244, 7.831, 9.974], [8.15, 9.14, 22.695], [4.651, 6.417, 22.894], [1.152, 7.891, 24.28], [4.823, 2.184, 18.997], [2.893, 1.495, 24.704], [9.897, 0.054, 23.174], [4.644, 3.887, 22.697], [9.898, 5.303, 23.181], [6.45, 2.531, 21.08], [4.653, 7.89, 24.284], [7.393, 1.371, 17.228], [1.358, 2.126, 19.54], [6.399, 0.053, 23.181], [5.584, 7.723, 15.8], [6.396, 1.492, 24.709], [6.259, 5.024, 21.059], [9.901, 9.186, 24.647], [1.149, 6.416, 22.892], [4.471, 4.828, 19.368], [8.101, 9.181, 20.56], [1.147, 1.167, 22.888], [8.55, 10.221, 18.923], [8.145, 2.639, 24.285], [-0.466, 6.359, 19.122], [2.927, -0.21, 20.996], [8.172, 5.678, 19.455], [2.835, 6.217, 19.375], [6.373, 10.17, 21.084], [1.145, 2.638, 24.281], [6.404, 9.186, 24.657], [5.408, 3.282, 16.149], [9.048, 6.856, 17.332], [2.9, 6.747, 24.704], [3.168, 4.527, 16.874], [2.562, 5.162, 21.05], [4.763, 8.922, 20.564], [-0.345, 0.979, 19.313], [1.448, 10.259, 16.622], [9.897, 1.492, 24.705], [2.898, 5.303, 23.179], [8.15, 6.417, 22.893], [1.246, 8.867, 20.533], [1.095, 3.792, 20.595], [8.148, 1.17, 22.892], [4.608, 8.88, 17.125], [1.082, 4.982, 18.96], [2.903, 9.189, 24.655], [9.902, 6.744, 24.708], [-0.5, -0.149, 21.051], [8.097, 3.969, 20.609], [4.656, 9.137, 22.699], [4.649, 1.166, 22.895], [7.395, 8.903, 17.023], [8.152, 7.89, 24.282], [6.398, 5.302, 23.182], [2.685, 1.09, 17.327], [3.708, 2.15, 14.612], [2.898, 0.053, 23.178], [6.388, 3.935, 24.658], [1.155, 9.138, 22.694], [4.46, 9.95, 18.896], [4.645, 2.641, 24.283], [9.752, 7.874, 20.419], [-0.54, 5.05, 21.035], [6.158, 6.021, 19.216], [8.139, 3.889, 22.7], [6.402, 6.743, 24.709], [1.145, 3.888, 22.698], [3.093, 1.065, 19.26], [9.89, 3.935, 24.654], [2.894, 3.938, 24.655], [1.279, 7.482, 18.989], [8.464, 0.146, 15.094], [5.183, 0.114, 16.161], [3.359, 2.599, 20.907], [4.871, 0.696, 14.499], [-0.038, 10.377, 12.541], [6.586, 5.874, 17.218], [8.751, -0.178, 16.71], [4.406, 9.675, 13.703], [4.542, 7.313, 18.624], [8.833, 6.345, 12.752], [6.341, 1.232, 13.88], [3.038, 7.742, 20.745], [8.002, 6.826, 14.741], [6.566, 7.815, 20.162], [8.184, 3.81, 16.331], [10.1, 9.153, 16.583], [1.887, 4.085, 14.528], [0.173, 2.246, 13.725], [4.628, 7.399, 13.742], [6.894, 3.064, 17.114], [3.564, 3.958, 15.318], [4.97, 3.273, 20.44], [1.449, 0.186, 14.709], [7.522, 7.159, 16.381], [-0.363, 1.064, 17.256], [4.607, 1.122, 11.638], [2.8, 8.774, 16.541], [6.828, 3.746, 18.86], [9.494, 2.668, 20.144]]}, "notes_on_the_results": {"known_limit": "Where our DFT code holds a lanthanide's 4f shell in the core, it uses pslibrary's PAW files with an added f projector. That projector was set by agreement with VASP, so a repeat in VASP isn't wholly independent. "}, "run_times": ["melt and quench of 2 cells with the learned potential PET-MAD, 64 runs (173 atoms): 3,286 to 8,444 s each on 4 vCPUs (AMD EPYC, Intel Xeon).", "r²SCAN relaxation in our DFT code, 126 runs (173 atoms): 131 to 970 s each on 16 vCPUs (AMD EPYC, Intel Xeon).", "HSE06 single point in our DFT code, 4 runs (173 atoms): 811 to 1,374 s each on 16 vCPUs (AMD EPYC, Intel Xeon)."]}